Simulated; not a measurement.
{"formula": "ZnO", "space_group": "P6_3mc", "property": "the elastic constants, and the bulk, shear and Young's moduli", "method": {"name": "small strains, starting from the crystal as relaxed in vdW-DF2", "program": "VASP 6.6.1", "run_in": "vdW-DF2", "as_run": ["VASP strained the relaxed crystal, in vdW-DF2."], "in_general": "The cell is strained slightly along each independent direction, its atoms are relaxed, and the elastic constants are read from the stresses, in the ground state's own method and magnetic order. The moduli are Hill's means for a dense polycrystal at 0 K. They say how a perfect crystal gives at first, and nothing of when it yields or breaks. Our DFT code, VASP or ABINIT gives the forces and stresses, and our own scripts fit the constants to them. Outside our DFT code they also relax the atoms, and they correct VASP's stress for its cutoff."}, "notes": ["VASP strained the relaxed crystal, in vdW-DF2."], "values": {"bulk_modulus_in_GPa": 116, "shear_modulus_in_GPa": 43, "Young's_modulus_in_GPa": 115}, "structure": {"cell": {"a": 3.336, "c": 5.405}, "sites": [["Zn", "2b", "1/3", "2/3", 0], ["O", "2b", "1/3", "2/3", 0.378]], "relaxed_in": "vdW-DF2", "starting_structure": "a measured one from the Crystallography Open Database"}, "notes_on_the_results": {"notes": ["Elastic constants in GPa (atoms relaxed under strains of about 1%, x along a and y in the plane of a and b): C₁₁ = 177, C₁₂ = 92.3, C₁₃ = 77.7, C₃₃ = 193, C₄₄ = 37.7.", "A polycrystal, by Hill's mean: bulk modulus 116 GPa, shear modulus 42.9 GPa, Young's modulus 115 GPa, Poisson's ratio 0.33."]}, "run_times": {"this_calculation": ["The learned potential PET-OMat, finite-difference Hessian to precondition DFT's relaxation, 4 runs (4 atoms): 8 to 9 s each on 4 vCPUs (AMD EPYC), summing to 34 s.", "VASP, vdW-DF2 relaxation in a fixed cell for the elastic constants, 4 runs (4 atoms, 1,152 k-points): from 48 s (2 steps) to 1.8 min (3 steps) on 16 vCPUs (AMD EPYC), summing to 5.4 min.", "Together these used 89 vCPU-minutes."]}}